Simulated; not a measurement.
{"property": "migration barrier, by several methods", "host": "In2O3", "host_structure": "bixbyite", "defect": "interstitial Cl", "charge": -1, "unpaired_electrons": 0, "definition": "The highest point of the lowest path that was found on which the guest can travel without end in at least one direction, counted from the defect's lowest form (a form is a relaxed local minimum), at a fixed charge and spin. As for diffusion in equilibrium, the path needn't pass through that form, though a guest that starts there has to get out of it first. The guest may take a host atom's site while that atom stays beside it (within 3.3 Å for the lowest form, unless the path has a lower one, and about 4.7 Å on the way, or 0.3 Å more in the larger cell). It leaves out the energy to form the defect, and any trapping at others. That path is r²SCAN's, for travel in all three dimensions. A rough first look in r²SCAN tried the charges +1 and −1. This one was taken as the lowest of those over part of the gap. It needn't be the stable one at a given Fermi level.", "in_every_method": "The structures are r²SCAN's, in fixed supercells on the host's r²SCAN lattice, and the other methods' values are at those. A method shares the doubts of those that it builds on. There is no zero-point, thermal or spin–orbit term, and the two functionals have no added dispersion term. The values are for supercells with no spin polarisation, and a state with opposite moments on two parts of the defect can be lower. A charged cell has a uniform background, and no correction, which would nearly cancel in a barrier.", "check_against_measurements": "The only measured barriers of interstitials in oxides were of H, Li and He in TiO₂, SnO₂ and In₂O₃. The methods agreed far better with each other than with those. The search can miss a lower form or path, which no later method would mend, and a measured barrier can include trapping or be along a harder direction.", "methods": [{"method": "r²SCAN", "program": "dft", "how": "Plane-wave PAW DFT, on the host's r²SCAN lattice, with the supercell fixed and all atoms free. Forms were relaxed from many starts and joined by climbing-image elastic bands, in r²SCAN at 420 eV, in 80 sites with one mean-value k-point. The search then went on from its low forms and hops in 320 sites with one mean-value k-point. In all it took 107 relaxations and 54 bands in r²SCAN. r²SCAN's barrier is from single points on the deciding structures, at 520 eV with 2×2×2 k-points. Those runs were made earlier, and aren't among the times below.", "known_error": "It missed 5 measured barriers in oxides by 0.42 eV on average (at worst 1.16 too low).", "barrier_eV": 1.9}, {"method": "HSE06", "program": "dft", "how": "r²SCAN's value, plus the change from r²SCAN to HSE06 in self-consistent single points, in 80 sites at 520 eV with one mean-value k-point.", "known_error": "It missed 5 measured barriers in oxides by 0.44 eV on average (at worst 1.17 too low).", "barrier_eV": 2.03}, {"method": "RPA+ on r²SCAN's orbitals", "program": "dft", "how": "r²SCAN's value, plus the change from r²SCAN to exact exchange with random-phase correlation and a local short-range correction, evaluated once on r²SCAN's orbitals. That is for the whole cell of 80 sites at 500 eV, without the cores' correlation, at the one k-point (½, ½, 0).", "known_error": "It missed 5 measured barriers in oxides by 0.47 eV on average (at worst 1.16 too low). Another k-point moved its change by up to 0.24 eV in a test with a small gap, and by 0.03 or less in four others.", "barrier_eV": 1.96, "each_run_with_its_scf": ["30.2 minutes on 32 vCPUs, with 23 GiB", "19.0 minutes on 32 vCPUs, with 23 GiB"]}, {"method": "RPA+ on HSE06's orbitals", "program": "dft", "how": "HSE06's value, plus the change from HSE06 to exact exchange with random-phase correlation and a local short-range correction, evaluated once on HSE06's orbitals. That is for the whole cell of 80 sites at 500 eV, without the cores' correlation, at the one k-point (½, ½, 0).", "known_error": "It missed 5 measured barriers in oxides by 0.47 eV on average (at worst 1.16 too low). Other k-points moved its change by up to 0.05 eV in five hops in Si and Ge.", "barrier_eV": 2.0, "each_run_with_its_scf": ["24.6 minutes on 32 vCPUs, with 27 GiB", "25.9 minutes on 32 vCPUs, with 27 GiB"]}, {"method": "CCSD(T) embedded in RPA+", "program": "dft", "how": "The value in RPA+ on HSE06's orbitals, plus the change when coupled cluster with singles, doubles and perturbative triples replaces it for a region around the defect, in the same cell and at the same k-point. It keeps about 8 to 11 virtual natural orbitals for each occupied one, with an MP2 correction for more. The rest of the crystal stays in RPA+.", "known_error": "It missed 5 measured barriers in oxides by 0.46 eV on average (at worst 1.13 too low). A larger region or more virtual orbitals moved it by up to 0.03 eV in five simple closed-shell hops.", "why_null": "It wasn't run, since a region of whole shells, with all the nearest neighbours of the atoms that change, would have over about 48 occupied orbitals, the limit that was set for these machines' memory.", "barrier_eV": null}], "structures": {"about": "r²SCAN's places in the smaller cell, in Å, of the atoms near the change, at the minimum and then at the saddle, where like atoms are paired by nearness. The saddle needn't lie beside the minimum, so the arrows needn't show a single hop, and an atom's periodic image may be nearer to the guest than the place that is shown.", "unit_cell_ang": [[10.157, 0.0, 0.0], [0.0, 10.157, 0.0], [0.0, 0.0, 10.157]], "supercell_ang": [[0.0, 10.157, 0.0], [10.157, 0.0, 0.0], [0.0, 0.0, -10.157]], "atoms": ["Cl 0.00 0.00 0.00 → 1.59 1.15 0.66", "O 2.24 1.29 0.30 → 0.35 3.69 -0.16", "O -0.37 2.86 0.49 → -1.04 1.45 -0.02", "In -1.77 1.77 1.77 → -1.92 1.73 1.77", "In 3.34 1.87 1.88 → 3.43 1.87 2.05", "In 0.37 4.37 1.85 → 0.41 4.43 1.77", "In 0.86 2.03 -1.06 → 0.48 1.94 -1.36", "In 3.24 -0.29 -0.67 → 3.25 -0.40 -0.74", "In -1.84 4.00 -0.71 → -1.72 3.99 -0.72", "In -2.03 -1.06 -0.86 → -1.80 -0.80 -0.66", "In 1.06 -0.86 2.03 → 0.95 -0.87 2.02", "O -1.29 0.29 -2.24 → -1.00 0.37 -2.22", "O -2.86 0.49 0.37 → -3.22 0.37 0.35", "O -0.90 5.50 0.41 → -1.01 5.70 0.46", "O -0.30 -2.24 1.29 → -0.55 -1.77 0.88", "O 4.65 0.41 0.90 → 4.40 0.40 0.91", "O -0.47 3.22 -2.29 → -0.60 3.27 -2.59", "O 2.37 3.30 -1.92 → 2.33 3.20 -1.96", "O 1.93 5.49 0.89 → 1.93 5.65 0.92", "O 1.83 0.50 -2.33 → 1.85 0.42 -2.24", "O -0.87 3.13 3.24 → -0.86 3.17 3.07", "O -3.13 3.24 0.87 → -3.15 3.29 0.82", "O 2.29 0.46 3.23 → 2.27 0.47 3.32", "O 4.32 3.26 0.40 → 4.21 3.20 0.45", "O -0.49 0.37 2.86 → -0.53 0.36 2.84", "In 3.26 4.76 -0.68 → 3.13 4.69 -0.66", "O 2.33 -1.84 0.50 → 2.22 -1.80 0.46", "O -0.50 -2.34 -1.83 → -0.41 -2.25 -1.88", "O 1.93 3.27 2.83 → 1.97 3.31 2.83", "O 1.79 5.99 -1.85 → 1.80 5.97 -1.88", "In 0.68 6.92 -0.28 → 0.62 6.92 -0.34", "In 1.06 4.41 -3.24 → 1.06 4.40 -3.26", "O -3.27 2.82 -1.93 → -3.29 2.80 -1.97"]}, "run_times": ["r²SCAN single point, in the DFT code, 2 runs (81 atoms): 9 s each on 16 vCPUs (AMD EPYC).", "HSE06 single point, in the DFT code, 2 runs (81 atoms): 47 to 48 s each on 16 vCPUs (AMD EPYC).", "RPA+ single point on r²SCAN's orbitals, in the DFT code, 2 runs (81 atoms): 1,143 to 1,814 s each on 32 vCPUs (AMD EPYC, Intel Xeon).", "RPA+ single point on HSE06's orbitals, in the DFT code, 2 runs (81 atoms): 1,474 to 1,555 s each on 32 vCPUs (AMD EPYC)."]}